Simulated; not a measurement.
{"formula": "CaLaAsSe", "space_group": "R3m", "property": "large polarons", "method": {"name": "r²SCAN+rVV10, by Fröhlich's model and Feynman's solution of it, from the band masses, the Born charges and the vibrations at Γ, with the response to a field in r²SCAN", "program": "dft", "known_error": "In our tests on six simple semiconductors and halides, the electrons' coupling lay within 20% of the value that follows from measurements in five (listed by Devreese, arXiv:cond-mat/0004497) and was half of it in CuCl (whose measured phonon we took from memory), and holes, edges of d or f bands and compounds of Pb, Bi or Po weren't tested."}, "notes": ["Spin–orbit coupling is left out. Where an edge is made of the levels of As or Se, other than s levels, it can change that carrier's mass severalfold, and the other values change with the mass.", "Masses are in electron masses, at the polar phonons' energy from each band edge, and α is the Fröhlich coupling. The model leaves out short-range forces, which can trap a carrier whatever its α.", "Here k is in the reciprocal vectors of the cell that is given."], "caution": "Some of these results are doubtful; see the notes after them.", "values": {"electron_frohlich_coupling": 0.973, "electron_polaron_binding_meV": 27, "electron_polaron_mass_m_e": 0.43, "hole_frohlich_coupling": 1.33, "hole_polaron_binding_meV": 37, "hole_polaron_mass_m_e": 0.97, "mean_longitudinal_polar_phonon_meV": 27}, "structure": {"cell": {"a": 4.316, "c": 20.843}, "sites": [["Ca", "3a", 0, 0, 0], ["La", "3a", 0, 0, 0.4926], ["As", "3a", 0, 0, 0.7477], ["Se", "3a", 0, 0, 0.2493]], "relaxed_in": "r²SCAN+rVV10", "starting_structure": "a calculated one from the Alexandria database"}, "ground_state": {"method": "r²SCAN+rVV10", "program": "dft", "energy_above_hull_meV_per_atom": 67, "magnetic_order": "none"}, "notes_on_the_results": {"notes": ["ε∞ is 8.13 and ε₀ is 18.3, and 1/ε∞ − 1/ε₀, as a mean over directions, is 0.0683. The longitudinal polar modes that screen most lie between 20 and 30 meV.", "Electrons, at the zone-boundary point k = (0, 0.5, 1): the conductivity mass is 0.35, and α uses ⟨√m⟩² = 0.40. Summed over the polar modes, α is 0.97, and with a mean phonon of 27 meV the length √(ħ/2mω) is 18.7 Å. The polaron is bound by 26.8 meV, and its mass is 0.43. With the band's anisotropy, the coupling is taken to add to the polaron's mass as α = 1.14 would in a round band. By direction and band, the masses run from about 0.24 to 1.5 or more, so one mass stands for them only roughly.", "Holes, at Γ: the conductivity mass is 0.76, and α uses ⟨√m⟩² = 0.75, over 2 bands. Summed over the polar modes, α is 1.33, and with a mean phonon of 27 meV the length √(ħ/2mω) is 13.7 Å. The polaron is bound by 36.7 meV, and its mass is 0.97.", "With so narrow a calculated gap, ε∞ and a light band's mass can be far off, and the polarons' values with them.", "The remaining notes are on the crystal's structure and ground state.", "At its size, the gap in r²SCAN+rVV10 is typically 20 to 40% too narrow, by our tests, and can be under half the real one."]}, "run_times": {"this_property": ["r²SCAN+rVV10 finite-difference Γ-point phonons with their ground state (4 atoms, 196 k-points): 14 s on 16 vCPUs (AMD EPYC).", "r²SCAN DFPT permittivity and Born charges with their ground state (4 atoms, 196 k-points, further k-points of its own for the field's response): 36 s on 4 vCPUs (AMD EPYC).", "r²SCAN+rVV10 single point with band energies, 2 runs (4 atoms, 108 k-points): 10 s (bands at 56 k-points) and 19 s (bands at 98 k-points) on 4 vCPUs.", "Together these used 8.1 vCPU-minutes."]}}